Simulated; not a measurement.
{"material": "AlN with Ge on 18.8% of the cation sites and compensating vacancies on 6.25% of the cation sites, stress-free", "wanted": "its permittivity, stiffness and piezoelectric constants", "series": ["AlN with 9 X on cation sites and 3 cation vacancies, in a cell of 48 formula units, stress-free: the element X changes", "AlN with 3n Ge on cation sites and n cation vacancies, in a cell of 48 formula units, stress-free: the number n changes", "Wurtzites with 9 Ge on cation sites and 3 cation vacancies, in a cell of 48 formula units, stress-free: the host changes"], "method": "Plane-wave PAW DFT in our DFT code, at 0 K, in a neutral periodic cell of 48 formula units, Al36Ge9N48, with a smooth cutoff centred at 570 eV (510 in HSE06). Structures were searched with the learned potential PET-MAD, and relaxed on the forces of r²SCAN+rVV10. The cations are in one fixed quasi-random arrangement. Vacancies and guest anions are on the lowest sites that a search of the stress-free phase found. The cell's a and c are relaxed, and it keeps its hexagonal shape. Values in r²SCAN, PBEsol, LDA and HSE06 are each relaxed again in that functional, on its own lattice. Gaps are between the last filled and the first empty level on four k-points that include Γ, after a search for lower electronic states. Optical permittivities and Born charges are by perturbation theory, on k-points that our DFT code refines. The ions' harmonic response, the stiffness and the Berry phases are by finite differences on the k-point (¼, ¼, ¼), and in HSE06 on those four points.", "definitions": "Permittivities are relative and at fixed strain, stiffnesses are at fixed field, and piezoelectric constants are the proper ones. All are those of one domain, with no part from moving walls, hopping defects or a change of phase. Axis 3 is c, from a cation to the anion that it bonds along c, and the tensors are averaged about it. d33f = e33/C33 and e31f = e31 − e33·C13/C33 are a clamped film's, kt² = e33²/(e33² + ε₀·ε33·C33), and the sound speed is the longitudinal one at open circuit. The effective polar frequency is that at which one vibration with all the Born charges' strength would give the ions' part of the permittivity. The shifts are means along axis 3, for a field or a strain along it, and linearity is tested only there. Coordinations are Hoppe's effective ones.", "known_errors": ["Mean errors of r²SCAN+rVV10 against measurements at room temperature, with marks that were set beforehand: undoped wurtzites' stiffness, 5% on 15 values (mark 10%); undoped wurtzites' piezoelectric constants, 17% on 6 values (mark 20%); undoped wurtzites' static permittivity, 8% on 5 values (mark 15%); AlScN's stiffness, 5% on 14 values (mark 10%) and 8% on 6 changes with doping (mark 50%); AlScN's piezoelectric constants e, 10% on 11 values (mark 20%) and 22% on 2 changes with doping (mark 50%); AlScN's piezoelectric constants d, 13% on 7 values (mark 30%); d33 in wurtzite alloys other than AlScN, 57% on 4 values (mark 30%), which misses; their gain in d33, 37% on 6 changes with doping (mark 50%); AlN alloys' coupling, 36% on 7 values (mark 30%) and 65% on 2 changes with doping (mark 50%), which misses; AlN alloys' sound speed, 6% on 5 values (mark 7%) and 20% on 3 changes with doping (mark 50%); AlN alloys' static permittivity, 19% on 8 values (mark 20%); wurtzites' optical permittivity, 12% on 11 values (mark 10%) and 37% on 5 changes with doping (mark 50%), which misses.", "For AlN and its alloys alone, the sizes were off by these amounts: static permittivity −35 to +15% (9 values); constants e −13 to +24% (14 values); constants d −22 to +28% (9 values); coupling −4 to +94% (7 values); stiffness −16 to +14% (19 values); optical permittivity −6 to −3% (3 values).", "Most alloys' measured values are films' or resonators', and laboratories differ by up to about half, so that error may not all be the method's. Strained films, GaN's piezoelectric constants and hosts other than AlN, GaN and ZnO weren't checked against measurements.", "Against denser k-meshes, in three alloys, the semilocal permittivities, stiffnesses and e33 moved by 0.2% at most, and the shears' e by under 2%.", "In 8 polar cells VASP, along our DFT code's patterns of shifts, differed on average by 12.6% in the ions' part of ε33, 1.2% in e33 and 0.3% in C33.", "In 12 nitride alloys, the standard deviation between two or three quasi-random arrangements was 0 to 8% in e33, 1 to 12% in d33f and 0 to 5% in ε33."], "phases": {"wurtzite": {"static_permittivity_33": {"r²SCAN+rVV10": 10.08, "r²SCAN": 10.11, "PBEsol": 10.95, "LDA": 10.69, "HSE06": 10.13}, "static_permittivity_11": {"r²SCAN+rVV10": 8.21, "r²SCAN": 8.23, "PBEsol": 8.77, "LDA": 8.55, "HSE06": 8.11}, "optical_permittivity_33": {"r²SCAN+rVV10": 4.57, "r²SCAN": 4.55, "PBEsol": 4.98, "LDA": 4.87, "HSE06": 4.44}, "optical_permittivity_11": {"r²SCAN+rVV10": 4.41, "r²SCAN": 4.39, "PBEsol": 4.79, "LDA": 4.69, "HSE06": 4.29}, "e33_C_per_m2": {"r²SCAN+rVV10": 1.47, "r²SCAN": 1.41, "PBEsol": 1.55, "LDA": 1.62, "HSE06": 1.49}, "e31_C_per_m2": {"r²SCAN+rVV10": -0.6, "r²SCAN": -0.57, "PBEsol": -0.65, "LDA": -0.68, "HSE06": -0.61}, "e15_C_per_m2": {"r²SCAN+rVV10": -0.31, "r²SCAN": -0.29, "PBEsol": -0.33, "LDA": -0.35, "HSE06": -0.31}, "d33_pm_per_V": {"r²SCAN+rVV10": 5.6, "r²SCAN": 5.4, "PBEsol": 6.7, "LDA": 6.7, "HSE06": 5.8}, "d31_pm_per_V": {"r²SCAN+rVV10": -2.4, "r²SCAN": -2.3, "PBEsol": -2.9, "LDA": -2.9, "HSE06": -2.4}, "d15_pm_per_V": {"r²SCAN+rVV10": -2.9, "r²SCAN": -2.7, "PBEsol": -3.4, "LDA": -3.5, "HSE06": -2.9}, "d33f_pm_per_V": {"r²SCAN+rVV10": 4.31, "r²SCAN": 4.15, "PBEsol": 4.99, "LDA": 4.99, "HSE06": 4.42}, "e31f_C_per_m2": {"r²SCAN+rVV10": -1.01, "r²SCAN": -0.96, "PBEsol": -1.11, "LDA": -1.17, "HSE06": -1.04}, "thickness_coupling_kt2_percent": {"r²SCAN+rVV10": 6.6, "r²SCAN": 6.1, "PBEsol": 7.4, "LDA": 7.8, "HSE06": 6.8}, "C33_GPa": {"r²SCAN+rVV10": 340, "r²SCAN": 340, "PBEsol": 310, "LDA": 324, "HSE06": 337}, "C11_GPa": {"r²SCAN+rVV10": 357, "r²SCAN": 356, "PBEsol": 328, "LDA": 344, "HSE06": 357}, "C12_GPa": {"r²SCAN+rVV10": 122, "r²SCAN": 119, "PBEsol": 116, "LDA": 123, "HSE06": 122}, "C13_GPa": {"r²SCAN+rVV10": 95, "r²SCAN": 93, "PBEsol": 93, "LDA": 98, "HSE06": 96}, "C44_GPa": {"r²SCAN+rVV10": 106, "r²SCAN": 107, "PBEsol": 97, "LDA": 101, "HSE06": 107}, "sound_speed_along_c_km_per_s": {"r²SCAN+rVV10": 9.81, "r²SCAN": 9.8, "PBEsol": 9.45, "LDA": 9.57, "HSE06": 9.78}, "gap_eV": {"r²SCAN+rVV10": 2.97, "r²SCAN": 2.96, "PBEsol": 2.36, "LDA": 2.59, "HSE06": 3.84}, "lattice_constants_A": {"r²SCAN+rVV10": [3.114, 5.002], "r²SCAN": [3.118, 5.01], "PBEsol": [3.124, 5.012], "LDA": [3.099, 4.973], "HSE06": [3.116, 4.998]}, "what_explains_them_in_r²SCAN+rVV10": {"c_over_a": 1.606, "mean_u": 0.3829, "least_and_most_buckling_of_a_column_A": [0.38, 0.66], "volume_per_cation_site_A3": 20.99, "density_g_per_cm3": 3.786, "by_element": {"Al": {"coordination": 3.9, "bond_A": 1.885, "bader_charge_e": 2.5, "born_charge_11_33_e": [2.57, 2.73], "shift_against_N_pm_per_MV_per_cm": 0.25, "shift_against_N_pm_per_percent_of_strain": 1.01}, "Ge": {"coordination": 3.9, "bond_A": 1.856, "bader_charge_e": 2.09, "born_charge_11_33_e": [3.05, 3.19], "shift_against_N_pm_per_MV_per_cm": 0.22, "shift_against_N_pm_per_percent_of_strain": 0.72}, "N": {"coordination": 3.7, "bond_A": 1.88, "bader_charge_e": -2.27, "born_charge_11_33_e": [-2.5, -2.64]}}, "largest_shear_stress_that_the_held_shape_leaves_GPa": 0.4, "vacancies'_and_guest_anions'_sites": [{"what": "cation vacancy", "bonded_sites": ["N", "N", "N", "N"], "nearest_dopant_A": 3.1, "nearest_vacancy_A": 4.4}, {"what": "cation vacancy", "bonded_sites": ["N", "N", "N", "N"], "nearest_dopant_A": 3.1, "nearest_vacancy_A": 4.4}, {"what": "cation vacancy", "bonded_sites": ["N", "N", "N", "N"], "nearest_dopant_A": 3.1, "nearest_vacancy_A": 5.4}], "effective_polar_frequency_11_33_per_cm": [639, 561], "ions'_part_of_the_permittivity_33": {"linear": 5.51, "between fields of ±1 MV/cm": 5.51}, "with_the_ions_clamped": {"e33_C_per_m2": -0.46, "C33_GPa": 470}, "ions'_part_of_e33_C_per_m2": {"linear": 1.93, "between strains of ±0.5%": 1.93}}, "second_code": {"method": "VASP 6.6.1, in r²SCAN+rVV10 at 600 eV on a shifted 2×2×2 k-mesh, from its own forces, stresses and Berry phases at our DFT code's structure, with the ions free only along our DFT code's patterns of shifts", "ions'_part_of_the_permittivity_33": {"our DFT code": 5.51, "VASP": 5.43}, "e33_C_per_m2": {"our DFT code": 1.47, "VASP": 1.5}, "C33_GPa": {"our DFT code": 340, "VASP": 342}}}}, "changes": {"from": "AlN, stress-free", "the wurtzite phase's static permittivity along c": {"r²SCAN+rVV10": 0.93, "r²SCAN": 0.94, "PBEsol": 1.16, "LDA": 1.16, "HSE06": 0.98, "methods_agree_on_the_sign": "yes"}, "the wurtzite phase's e33, in C/m²": {"r²SCAN+rVV10": -0.04, "r²SCAN": -0.05, "PBEsol": -0.04, "LDA": -0.02, "HSE06": -0.04, "methods_agree_on_the_sign": "yes"}, "the wurtzite phase's d33 with its plane clamped, in pm/V": {"r²SCAN+rVV10": 0.39, "r²SCAN": 0.34, "PBEsol": 0.51, "LDA": 0.56, "HSE06": 0.4, "methods_agree_on_the_sign": "yes"}, "the wurtzite phase's thickness coupling kt², in %": {"r²SCAN+rVV10": -0.2, "r²SCAN": -0.3, "PBEsol": -0.2, "LDA": -0.1, "HSE06": -0.3, "methods_agree_on_the_sign": "too close to tell"}, "the wurtzite phase's C33, in GPa": {"r²SCAN+rVV10": -44, "r²SCAN": -44, "PBEsol": -44, "LDA": -47, "HSE06": -44, "methods_agree_on_the_sign": "yes"}}, "r²SCAN+rVV10_structure_of_the_wurtzite_phase": {"cell_A": [[9.341, 0.0, 0.0], [0.0, 10.786, 0.0], [0.0, 0.0, 10.003]], "fractional_positions": {"Al": "0.0042 0.9982 0.0024; 0.1646 0.2499 0.0027; 0.0012 0.1634 0.2511; 0.1639 0.4165 0.2512; 0.9992 0.0004 0.5004; 0.1640 0.2497 0.5005; 0.9995 0.1645 0.7521; 0.1598 0.4146 0.7522; 0.9989 0.5037 0.9962; 0.0007 0.6679 0.2488; 0.1713 0.9165 0.2459; 0.9934 0.5022 0.5018; 0.1640 0.7488 0.4899; 0.9973 0.6661 0.7549; 0.1651 0.9163 0.7532; 0.5008 0.2488 0.0034; 0.3345 0.1660 0.2485; 0.5005 0.4167 0.2522; 0.5026 0.2510 0.4979; 0.3304 0.1679 0.7522; 0.3290 0.5023 0.9992; 0.4984 0.7486 0.9994; 0.5041 0.7511 0.4977; 0.5015 0.9186 0.7389; 0.8346 0.2498 0.0009; 0.6648 0.1645 0.2512; 0.6660 0.9987 0.4971; 0.8337 0.2503 0.4996; 0.6701 0.1661 0.7482; 0.8332 0.4164 0.7511; 0.6707 0.5044 0.9900; 0.8375 0.7478 0.9970; 0.8321 0.9177 0.2510; 0.8309 0.7496 0.4990; 0.6687 0.6661 0.7522; 0.8336 0.9161 0.7471", "Ge": "0.3281 0.9990 0.0054; 0.3353 0.9991 0.4996; 0.5065 0.4174 0.7529; 0.3327 0.6683 0.2451; 0.3382 0.4959 0.4963; 0.3321 0.6710 0.7566; 0.6686 0.9996 0.0058; 0.8356 0.4159 0.2561; 0.6648 0.6700 0.2552", "N": "0.0009 0.9971 0.1921; 0.1656 0.2527 0.1931; 0.0017 0.1647 0.4411; 0.1668 0.4198 0.4432; 0.0000 0.9988 0.6896; 0.1663 0.2502 0.6907; 0.9987 0.1669 0.9426; 0.1667 0.4151 0.9400; 0.9986 0.5002 0.1894; 0.1688 0.7489 0.2182; 0.9966 0.6661 0.4408; 0.1693 0.9194 0.4424; 0.9997 0.4992 0.6896; 0.1692 0.7482 0.6849; 0.9849 0.6590 0.9343; 0.1693 0.9331 0.9331; 0.3207 0.0092 0.1846; 0.5013 0.2516 0.1904; 0.3326 0.1646 0.4420; 0.4835 0.4075 0.4340; 0.3308 0.0033 0.6907; 0.4993 0.2521 0.6913; 0.3357 0.1689 0.9409; 0.4976 0.4135 0.9428; 0.3301 0.4996 0.1900; 0.4991 0.7302 0.1824; 0.3367 0.6619 0.4412; 0.4969 0.9177 0.4661; 0.3337 0.4990 0.6889; 0.4980 0.7474 0.6903; 0.3487 0.6579 0.9326; 0.4997 0.9199 0.9367; 0.6835 0.0087 0.1838; 0.8332 0.2519 0.1911; 0.6664 0.1663 0.4409; 0.8506 0.4071 0.4341; 0.6692 0.0021 0.6909; 0.8345 0.2495 0.6906; 0.6659 0.1652 0.9389; 0.8343 0.4121 0.9427; 0.6707 0.4995 0.1885; 0.8316 0.7496 0.1891; 0.6663 0.6824 0.4335; 0.8353 0.9184 0.4405; 0.6661 0.4997 0.7156; 0.8318 0.7510 0.6879; 0.6666 0.6732 0.9417; 0.8325 0.9180 0.9384"}}, "run_times": ["one phase's search with PET-MAD, and its r²SCAN+rVV10 relaxations in our DFT code, 2 runs (93 atoms): 749 to 1,888 s each on 8 vCPUs (AMD EPYC).", "r²SCAN+rVV10 relaxations and responses to fields and strains, for 1 phase, in our DFT code (93 atoms): 773 s on 16 vCPUs (AMD EPYC).", "the phases relaxed again in r²SCAN, in our DFT code, with steps from PET-MAD (93 atoms): 51 s on 8 vCPUs (AMD EPYC).", "r²SCAN relaxations and responses to fields and strains, for 1 phase, in our DFT code (93 atoms): 622 s on 16 vCPUs (AMD EPYC).", "the phases relaxed again in PBEsol, in our DFT code, with steps from PET-MAD (93 atoms): 43 s on 8 vCPUs (AMD EPYC).", "PBEsol relaxations and responses to fields and strains, for 1 phase, in our DFT code (93 atoms): 570 s on 16 vCPUs (AMD EPYC).", "the phases relaxed again in LDA, in our DFT code, with steps from PET-MAD (93 atoms): 54 s on 8 vCPUs (AMD EPYC).", "LDA relaxations and responses to fields and strains, for 1 phase, in our DFT code (93 atoms): 369 s on 16 vCPUs (AMD EPYC).", "HSE06 relaxations and responses to fields and strains, for 1 phase, in our DFT code (93 atoms): 121 s on one H200."]}